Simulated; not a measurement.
{"formula": "Rh2AgSn", "space_group": "Fm-3m", "property": "plasma frequency and Fermi velocity", "method": {"name": "r²SCAN", "program": "The DFT code and BoltzTraP2 26.3.1", "known_error": "In our tests on 28 metals, its plasma frequencies missed the measured ones by 13% in the median and were mostly too high, most of all in the magnets Fe and FeSn, at 1.7 and 2.6 times the measured."}, "notes": ["BoltzTraP2 interpolated the bands from 120 irreducible k-points. The sums over the Fermi surface are at 300 K, without spin–orbit coupling. The plasma frequency is Drude's, unscreened. All electrons are taken to have one mean free path λ, which isn't calculated. Correlations that make electrons heavier are left out."], "values": {"plasma_frequency_eV": 5.1, "rms_fermi_velocity_1e5_m_per_s": 6.06, "resistivity_times_mean_free_path_1e-16_ohm_m2": 14.6}, "structure": {"cell": {"a": 6.331}, "sites": [["Rh", "8c", 0.25, 0.25, 0.25], ["Ag", "4a", 0, 0, 0], ["Sn", "4b", 0.5, 0.5, 0.5]], "relaxed_in": "r²SCAN", "starting_structure": "a calculated one from the Alexandria database"}, "ground_state": {"method": "r²SCAN", "program": "dft", "energy_above_hull_meV_per_atom": 28, "magnetic_order": "none"}, "notes_on_the_results": {"notes": ["On their own k-mesh, these sums have 0.43 states per eV and atom at the Fermi level."]}, "run_times": {"this_property": ["r²SCAN single point with band energies, 3 runs (4 atoms, 9×9×9 k-mesh): from 5 s (bands at 56 k-points) to 13 s (bands at 320 k-points) on 4 vCPUs (AMD EPYC), summing to 25 s.", "BoltzTraP2, band interpolation and Boltzmann transport, 2 runs (4 atoms, 4 bands): 12 s (120 irreducible k-points) and 13 s (56 irreducible k-points) on 4 vCPUs (AMD EPYC).", "Together these used 3.3 vCPU-minutes."]}}